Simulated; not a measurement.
{"formula": "La2CuSbS5", "space_group": "Cmc2_1", "property": "electric field gradients and quadrupole couplings", "method": {"name": "r²SCAN", "program": "dft", "known_error": "In our tests on 74 crystals, 83 quadrupole couplings of various elements lay typically 10% from the measured ones, and within 25% four times in five, though small ones can be far off."}, "notes": ["The gradients are for atoms at rest. Vzz is the tensor's principal value of largest size. A coupling is the size of eQVzz/h, for the isotope's tabulated quadrupole moment Q (Stone, IAEA, INDC(NDS)-0833, 2021). A site's number counts its element's sites in the structure's order.", "Spin–orbit coupling is left out, which can move the gradients at and beside Sb. In our tests it moved some heavy elements' by next to nothing, and Bi's in Bi₂Se₃ by over half.", "The remaining notes are on the crystal's structure and ground state.", "r²SCAN puts Cu's and Ag's filled d levels too high, so such a compound's gap is typically 0.6 to 1.1 eV too narrow, and can close."], "caution": "The crystal's structure or ground state is in some doubt; see the notes after the results.", "values": {"sites": {"La1": {"Vzz_1e21_V_per_m2": 9.17, "asymmetry": 0.22, "isotope": "139La", "quadrupole_coupling_size_MHz": 45.7, "highest_NQR_line_MHz": 9.74}, "La2": {"Vzz_1e21_V_per_m2": 3.33, "asymmetry": 0.55, "isotope": "139La", "quadrupole_coupling_size_MHz": 16.6, "highest_NQR_line_MHz": 3.44}, "Cu": {"Vzz_1e21_V_per_m2": 3.18, "asymmetry": 0.36, "Vzz_axis": "at 79° to its shortest bond (to S)", "isotope": "63Cu", "quadrupole_coupling_size_MHz": 16.9, "highest_NQR_line_MHz": 8.64}, "Sb": {"Vzz_1e21_V_per_m2": 4.85, "asymmetry": 0.57, "isotope": "121Sb", "quadrupole_coupling_size_MHz": 63.7, "highest_NQR_line_MHz": 18.1}, "S1": {"Vzz_1e21_V_per_m2": -9.94, "asymmetry": 0.58, "isotope": "33S", "quadrupole_coupling_size_MHz": 16.7, "highest_NQR_line_MHz": 8.8}, "S2": {"Vzz_1e21_V_per_m2": 7.66, "asymmetry": 0.01, "isotope": "33S", "quadrupole_coupling_size_MHz": 12.9, "highest_NQR_line_MHz": 6.43}, "S3": {"Vzz_1e21_V_per_m2": 2.67, "asymmetry": 0.74, "isotope": "33S", "quadrupole_coupling_size_MHz": 4.48, "highest_NQR_line_MHz": 2.44}, "S4": {"Vzz_1e21_V_per_m2": 3.72, "asymmetry": 0.52, "isotope": "33S", "quadrupole_coupling_size_MHz": 6.24, "highest_NQR_line_MHz": 3.26}, "S5": {"Vzz_1e21_V_per_m2": 4.46, "asymmetry": 0.26, "isotope": "33S", "quadrupole_coupling_size_MHz": 7.48, "highest_NQR_line_MHz": 3.78}}}, "structure": {"cell": {"a": 4.065, "b": 17.515, "c": 11.884}, "sites": [["La", "4a", 0, 0.119, 0], ["La", "4a", 0, 0.1237, 0.3713], ["Cu", "4a", 0, 0.2479, 0.5665], ["Sb", "4a", 0, 0.4072, 0.2033], ["S", "4a", 0, 0.0317, 0.6041], ["S", "4a", 0, 0.2988, 0.3719], ["S", "4a", 0, 0.3083, 0.0291], ["S", "4a", 0, 0.3518, 0.6816], ["S", "4a", 0, 0.495, 0.3867]], "relaxed_in": "r²SCAN", "starting_structure": "a calculated one from the Alexandria database"}, "ground_state": {"method": "r²SCAN", "program": "dft", "energy_above_hull_meV_per_atom": 92, "magnetic_order": "none"}, "notes_on_the_results": {"notes": ["By Löwdin's projections, Cu's d orbitals hold 9.74 electrons, and dxy + dx²−y² − (dxz + dyz)/2 − dz² is −0.05, with z along the axis of Vzz. These counts move charge from anions to cations, so they compare only between sites with like neighbours, and to about 0.03 electron. A positive imbalance makes Vzz more positive, but uneven p orbitals, which aren't counted, often outweigh it.", "The remaining notes are on the crystal's structure and ground state.", "Another structure of this formula, one from the Materials Project in space group Ima2, lies 90 meV per atom below the crystal."]}, "run_times": {"this_property": ["r²SCAN single point with electric field gradients (18 atoms, 120 k-points): 53 s on 4 vCPUs (AMD EPYC).", "r²SCAN single point (18 atoms, 120 k-points): 78 s on 4 vCPUs (AMD EPYC).", "Together these used 8.7 vCPU-minutes."]}}